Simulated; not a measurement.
{"formula": "C14H10MnN6Ni", "space_group": "C2/m", "property": "Bader charges", "method": {"name": "r²SCAN+rVV10, with Bader's analysis of the density", "program": "our DFT code", "known_error": "In our tests on over 100 crystals, our DFT code's and VASP's mean charges of an element differed by 0.01 e in the median, and by about 0.3 e at most, in perchlorates, where our DFT code's match a calculation with all the electrons."}, "notes": ["Sites are numbered by element in the order of the structure's list, and are given only where an element's atoms differ by 0.05 e or more.", "A Bader charge is not an oxidation state: in a salt it's usually smaller, and in an alloy it also counts how the atoms share the space.", "Our own script averages the atoms' charges, and gives any maximum of the density on a bond between two like atoms of a non-metal or metalloid to those atoms.", "The remaining notes are on the crystal's structure and ground state.", "Without a U, the gap in r²SCAN+rVV10 of a compound with moments on an open d shell can be several times too narrow.", "r²SCAN+rVV10 can choose the wrong magnetic order, or give one to a crystal that really has none."], "values": {"mean_charges_e": {"Mn": 1.59, "Ni": 0.76, "C": 0.39, "N": -1.43, "H": 0.08}, "charges_of_unlike_sites_e": {"C1": 0.54, "C2": 0.54, "C3": -0.02, "C4": -0.02, "C5": -0.02, "C6": 0.86, "N1": -1.36, "N2": -1.47}, "mean_basin_volumes_Å3": {"Mn": 9.8, "Ni": 11.8, "C": 11.4, "N": 18.2, "H": 6.7}}, "structure": {"cell": {"a": 15.488, "b": 7.238, "c": 6.935, "beta": 107.54}, "sites": [["Mn", "2a", 0, 0, 0], ["Ni", "2d", 0, 0.5, 0.5], ["C", "4i", 0.1553, 0, 0.7805], ["C", "4i", 0.2077, 0, 0.1279], ["C", "4i", 0.2427, 0, 0.7666], ["C", "4i", 0.2969, 0, 0.127], ["C", "4i", 0.3153, 0, 0.9433], ["C", "8j", 0.0277, 0.322, 0.341], ["N", "4i", 0.1379, 0, 0.9584], ["N", "8j", 0.0424, 0.21, 0.235], ["H", "4i", 0.097, 0, 0.6461], ["H", "4i", 0.1902, 0, 0.2679], ["H", "4i", 0.2539, 0, 0.6197], ["H", "4i", 0.3512, 0, 0.2694], ["H", "4i", 0.3844, 0, 0.9376]], "relaxed_in": "r²SCAN+rVV10", "starting_structure": "a measured one from the Crystallography Open Database"}, "ground_state": {"method": "r²SCAN+rVV10", "program": "our DFT code", "energy_above_hull_meV_per_atom": 228, "magnetic_order": "antiferromagnetic"}, "notes_on_the_results": {"notes": ["The basins leave out 3% of the cell, where the density is under 0.001 electrons per bohr³.", "The remaining notes are on the crystal's structure and ground state.", "Its volume ends 7% smaller than in the measured structure from which it began. The calculation leaves out thermal and zero-point expansion."]}, "run_times": {"this_property": ["Our DFT code, r²SCAN+rVV10 single point with Bader charges (64 atoms, 60 k-points, spin-polarised): 97 s on 16 vCPUs (AMD EPYC)."]}}